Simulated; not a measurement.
{"material": "amorphous Al₂O₃", "defect": "Se in place of O", "method": "These results are calculated by density functional theory, in the hybrid HSE06 unless a key names another functional. The film is modelled by 6 periodic cells, with no surface, which were chosen from 8 for a low energy and a wide gap. First the learned potential PET-MAD-S 1.6 quenched them from the melt at about 60 K/ps, with springs to keep hot anions from pairing. r²SCAN then aged each by keeping whichever of over 100 local disturbances lowered it, and r²SCAN+rVV10 relaxed it to zero stress. Plain r²SCAN then relaxed its atoms once more. Each site is a random O atom of a cell. The film only relaxes about the defect, and isn't melted or annealed with it, so an impurity that was there during growth may be bonded otherwise. Our plane-wave PAW DFT code relaxed each charge at fixed volume and spin, first in r²SCAN (500 eV) from distorted starts and from the neighbouring charges' structures, and then in HSE06 (450 eV) from the best of those, at the k-point (¼, ¼, ¼), with Γ too for the band edges. Spin–orbit coupling and zero-point motion are left out. Charged cells have Kumagai and Oba's correction, and vertical levels that of Gake et al., both in our own code, with the film's dielectric constants from perturbation theory in r²SCAN, at Γ in one to three of its cells.", "known_error": "In our tests, mostly on vacancies, H and main-group guests in oxides and nitrides, a site's thermodynamic level in HSE06 moved by 0.05 eV in VASP at the same structures (root mean square), by 0.2 in a cell four times as large, and by 0.2 with 60% more starts, which moved a mean of six sites by 0.1. Most hardly moved, and a few by 1 eV or more. Those starts moved HSE06's vertical levels by 0.4 eV, and formation energies in both HSE06 and r²SCAN by 0.2, apart from two sites in Si₃N₄. Where we compared them, HSE06's gaps of such cells lay from about 1.5 eV under measured ones (SiO₂ and AlN) to about 1 over (Nb₂O₅), so whether a level near an edge is in a real film's gap isn't settled.", "check_against_measurements": "In HSE06, eleven vertical levels in amorphous oxides were 0.9 eV from measured absorption, photoemission and detrapping energies (root mean square), which misses our bar of 0.6, though an absorption also has the attraction that these leave out. The error in a change was 1.2 eV, against 2.1 for predicting none. HSE06's thermodynamic levels in two silicate glasses failed against redox potentials in melts: under 80% of pairs were in order, and changes were worse than predicting none. A melt compensates each charge and these cells don't, and the errors follow the defect's charge, by about 1 eV for each unit.", "definitions": "A level is the Fermi level at which two relaxed charges are equal in energy, whatever barrier lies between them. A vertical level keeps the atoms of its first charge, and has no attraction between electron and hole. Each method's edges are its own highest filled and lowest empty levels of the same cell with nothing added. They can be tail states, and they and the film's own traps can lie on the miscoordinated atoms that a fast quench leaves. U is the level at which a charge gains an electron less that at which it loses one. It is given only at sites where every carrier is on or beside the defect, so its mean needn't be the difference of the mean levels. A carrier counts as spread if under about half of it lies in a sphere of 15 atoms' volume. So small a cell can't hold a shallow, hydrogen-like state. A state with no unpaired electron is spin-restricted. Each method has its own state of each charge, which is the lowest that it found, except that one with a spread carrier has to be 0.7 eV lower to count, and one with a carrier trapped elsewhere 0.5 eV. Charges that weren't tried can be lower, as the film itself can trap further carriers. A bond is any contact within 0.45 Å of the covalent radii's sum that no third atom bridges at over 80°. Formation energies have the Fermi level at the method's own valence edge, and exchange atoms with trigonal Se and O₂ molecules. They leave out what the glass itself gained, where undoing the defect shows a gain. An atom's spin or share is that in its Voronoi cell.", "charges_tried": ["+2", "+1", "0", "−1"], "site": "2 of 6", "place_angstrom": [10.71, 7.76, 10.08], "bonds_of_the_O_that_was_there_in_r2scan": "Al at 1.81, Al at 1.83, Al at 2.02, Al at 2.12 Å", "the_host_cells_atoms_by_number_of_bonds_in_r2scan": {"Al": {"4": 15, "5": 23, "6": 6}, "O": {"3": 53, "4": 13}}, "structure_before_relaxing_made_from_the_r2scan_host": {"lattice_angstrom": [[10.613, 0.201, -0.081], [0.205, 10.437, 0.081], [-0.082, 0.079, 10.507]], "positions_angstrom": {"Al1": [0.09, 1.56, 0.84], "Al2": [10.36, 4.73, 2.03], "Al3": [6.08, 9.12, 5.41], "Al4": [9.08, 7.19, 0.72], "Al5": [10.92, 10.19, 6.19], "Al6": [1.1, 4.56, 4.69], "Al7": [6.62, 8.23, 0.24], "Al8": [9.06, 8.56, 5.36], "Al9": [1.17, 6.33, 0.69], "Al10": [4.14, 3.89, 6.07], "Al11": [7.08, 5.2, 1.77], "Al12": [8.58, 2.74, 2.85], "Al13": [2.58, 0.48, 10.49], "Al14": [9.51, 4.34, 10.03], "Al15": [2.22, 7.5, 3.26], "Al16": [2.23, 0.08, 2.8], "Al17": [2.49, 2.92, 2.47], "Al18": [5.13, 1.25, 6.06], "Al19": [7.21, 7.86, 8.08], "Al20": [0.53, 5.56, 7.91], "Al21": [8.42, 10.6, 7.16], "Al22": [1.73, 3.21, 9.79], "Al23": [7.7, 0.56, 4.2], "Al24": [4.94, 3.39, 0.65], "Al25": [4.23, 6.46, 1.15], "Al26": [4.42, 6.78, 4.52], "Al27": [8.57, 10.39, 1.24], "Al28": [3.4, 0.84, 7.99], "Al29": [3.11, 9.39, 5.75], "Al30": [7.22, 7.48, 3.51], "Al31": [3.38, 5.25, 9.05], "Al32": [4.31, 8.61, 8.99], "Al33": [5.32, 0.55, 1.58], "Al34": [9.28, 2.84, 5.79], "Al35": [1.35, 7.0, 5.89], "Al36": [0.6, 8.96, 0.97], "Al37": [8.89, 1.88, 8.99], "Al38": [0.77, 8.59, 8.83], "Al39": [8.07, 4.79, 7.88], "Al40": [5.87, 0.5, 9.29], "Al41": [1.98, 2.05, 5.36], "Al42": [5.67, 2.74, 3.42], "Al43": [5.21, 6.2, 7.2], "Al44": [8.29, 5.3, 4.63], "O45": [8.32, 8.74, 7.01], "O46": [2.55, 9.13, 3.89], "O47": [5.61, 7.96, 4.1], "O48": [4.9, 7.86, 0.37], "O49": [7.68, 9.16, 4.2], "O50": [2.32, 1.61, 3.64], "O51": [1.3, 4.11, 2.92], "O52": [4.42, 4.56, 7.69], "O53": [2.65, 3.84, 5.13], "O54": [8.09, 3.51, 9.12], "O55": [4.93, 5.49, 5.53], "O56": [3.56, 0.18, 1.6], "O57": [6.92, 5.65, 3.52], "O58": [7.93, 7.68, 9.81], "O59": [6.89, 6.04, 7.9], "O60": [4.64, 10.19, 5.4], "O61": [0.76, 0.08, 1.77], "O62": [8.58, 7.0, 4.72], "O63": [9.1, 1.82, 7.19], "O64": [3.36, 1.94, 6.51], "O65": [9.35, 4.43, 3.54], "O66": [6.83, 9.94, 0.89], "O67": [7.57, 0.63, 8.7], "O68": [8.4, 4.39, 6.17], "O69": [5.33, 2.82, 5.15], "O70": [6.1, 9.01, 8.99], "O71": [4.14, 6.87, 8.51], "O72": [3.13, 7.54, 5.64], "O73": [3.75, 6.57, 2.88], "O74": [10.49, 2.8, 9.6], "O75": [10.85, 8.54, 5.49], "O76": [1.85, 2.16, 0.93], "O77": [9.48, 8.92, 1.32], "O78": [8.15, 2.31, 4.53], "O79": [1.4, 6.33, 4.22], "O80": [1.78, 4.55, 8.55], "O81": [2.77, 6.14, 10.64], "O82": [0.5, 5.4, 6.19], "O83": [0.35, 2.83, 5.37], "O84": [1.73, 7.82, 1.67], "O85": [5.88, 7.9, 6.69], "O86": [1.59, 0.27, 5.76], "O87": [7.36, 7.29, 1.71], "O88": [10.36, 6.49, 1.81], "O89": [0.6, 4.6, 0.35], "O90": [8.48, 0.91, 2.59], "O91": [5.16, 1.19, 7.84], "O92": [9.6, 5.42, 8.55], "O93": [9.32, 0.88, 0.03], "O94": [9.36, 10.47, 5.44], "O95": [4.26, 3.12, 2.33], "O96": [1.21, 7.22, 7.77], "O97": [6.96, 3.41, 2.33], "O98": [9.81, 3.02, 1.61], "O99": [6.74, 0.37, 5.86], "O100": [2.28, 1.61, 9.1], "O101": [5.49, 5.13, 0.93], "O102": [5.94, 1.0, 3.18], "O103": [5.6, 1.76, 0.26], "O104": [8.56, 5.19, 0.74], "O105": [3.3, 9.5, 7.62], "O106": [3.5, 3.78, 10.14], "O107": [4.25, 10.33, 9.73], "O108": [1.6, 9.6, 10.1], "O109": [10.49, 9.99, 7.86], "Se110": [10.71, 7.76, 10.08]}}, "gap_in_hse06_ev": 5.55, "gap_in_r2scan_ev": 4.45, "levels": [{"charges": "+2/+1", "above_valence_edge_in_hse06_ev": 2.25, "below_conduction_edge_in_hse06_ev": 3.31, "above_valence_edge_in_r2scan_ev": 1.28}, {"charges": "+1/0", "above_valence_edge_in_hse06_ev": 1.86, "below_conduction_edge_in_hse06_ev": 3.69, "above_valence_edge_in_r2scan_ev": 1.1}, {"charges": "0/−1", "above_valence_edge_in_hse06_ev": 5.31, "below_conduction_edge_in_hse06_ev": 0.24, "above_valence_edge_in_r2scan_ev": 4.41, "notes_on_hse06": ["Here a carrier lies mainly on the film's atoms beyond the defect's first neighbours at charge −1, in a trap that the film has anyway or that the defect made."]}, {"charges": "+2/0", "above_valence_edge_in_hse06_ev": 2.05, "below_conduction_edge_in_hse06_ev": 3.5, "above_valence_edge_in_r2scan_ev": 1.19}], "vertical_levels": [{"from_charge": "+2", "to_charge": "+1", "above_valence_edge_in_hse06_ev": 4.91, "below_conduction_edge_in_hse06_ev": 0.64}, {"from_charge": "+1", "to_charge": "+2", "above_valence_edge_in_hse06_ev": -0.03, "below_conduction_edge_in_hse06_ev": 5.58, "notes_on_hse06": ["Here it lies within the valence band."]}, {"from_charge": "+1", "to_charge": "0", "above_valence_edge_in_hse06_ev": 3.53, "below_conduction_edge_in_hse06_ev": 2.02}, {"from_charge": "0", "to_charge": "+1", "above_valence_edge_in_hse06_ev": 0.43, "below_conduction_edge_in_hse06_ev": 5.12}], "u_by_charge_in_hse06_ev": {"+1": -0.38}, "states_in_hse06": [{"charge": "+2", "unpaired_electrons": 0, "carriers": "on or beside the defect", "lowest_of_the_charges_tried_at_fermi_levels": "below 2.05 eV", "formation_energy_in_r2scan_ev": 3.19, "correction_included_in_hse06_ev": 1.15, "bonds_of_the_added_Se": "O at 1.83, Al at 2.41, Al at 2.56 Å", "new_bonds_between_anions": ["O96–Se110 at 1.83 Å"], "unpaired_electrons_tried_in_either_method": [0, 2], "starts": {"HSE06": 1, "r²SCAN": 11}, "largest_force_ev_per_angstrom": 0.015, "relaxed_positions_of_atoms_that_moved_over_0.15_angstrom": {"Al4": [8.99, 7.08, 0.91], "Al5": [10.86, 10.37, 5.98], "Al6": [0.98, 4.73, 4.59], "Al9": [1.24, 6.23, 0.52], "Al12": [8.5, 2.46, 2.68], "Al13": [2.71, 0.62, 10.52], "Al15": [2.16, 7.52, 3.04], "Al20": [0.42, 5.22, 7.89], "Al21": [8.3, 10.69, 7.15], "Al26": [4.25, 6.84, 4.53], "Al28": [3.38, 1.02, 7.9], "Al29": [3.02, 9.51, 5.6], "Al30": [7.18, 7.41, 3.64], "Al32": [4.45, 8.41, 9.33], "Al35": [1.36, 7.16, 5.85], "Al36": [0.65, 9.13, 0.95], "Al38": [1.47, 9.57, 8.42], "Al39": [7.92, 4.58, 7.9], "Al41": [1.92, 2.17, 5.28], "Al44": [8.45, 5.33, 4.69], "O45": [8.34, 8.84, 7.12], "O46": [2.59, 9.09, 3.74], "O48": [4.99, 7.76, 0.49], "O50": [2.4, 1.74, 3.58], "O51": [1.46, 4.26, 2.8], "O53": [2.53, 3.96, 5.13], "O54": [7.93, 3.42, 9.31], "O57": [7.09, 5.54, 3.54], "O58": [7.98, 7.51, 9.89], "O62": [8.5, 7.03, 4.88], "O63": [8.79, 1.95, 7.21], "O65": [9.83, 4.81, 3.77], "O70": [6.16, 8.92, 9.11], "O72": [3.09, 7.69, 5.71], "O77": [9.58, 8.84, 1.09], "O79": [1.38, 6.5, 4.18], "O82": [0.6, 5.61, 6.25], "O84": [1.72, 7.83, 1.4], "O86": [1.51, 0.35, 5.36], "O88": [10.48, 6.5, 1.63], "O90": [8.45, 0.7, 2.6], "O92": [9.52, 5.02, 8.48], "O96": [1.53, 7.83, 7.98], "O98": [9.87, 2.99, 1.77], "O104": [8.63, 5.12, 0.89], "O105": [2.93, 9.88, 7.47], "O107": [4.2, 10.18, 9.68], "O108": [1.56, 9.89, 10.15], "O109": [10.67, 10.49, 7.69], "Se110": [10.67, 7.55, 8.88]}}, {"charge": "+1", "unpaired_electrons": 1, "carriers": "on or beside the defect", "formation_energy_in_r2scan_ev": 4.48, "correction_included_in_hse06_ev": 0.34, "bonds_of_the_added_Se": "Al at 2.47, Al at 2.48, Al at 2.56, Al at 2.65, Al at 2.66 Å", "atoms_with_most_spin": [{"atom": "Se110", "spin": 0.47}, {"atom": "O96", "spin": 0.28, "from_the_added_atom_angstrom": 2.4, "bonds": "Al at 1.91, Al at 1.92, Al at 1.94 Å"}], "unpaired_electrons_tried_in_either_method": [1], "starts": {"HSE06": 1, "r²SCAN": 12}, "largest_force_ev_per_angstrom": 0.012, "relaxed_positions_of_atoms_that_moved_over_0.15_angstrom": {"Al4": [8.94, 7.07, 0.9], "Al5": [10.91, 10.28, 6.04], "Al6": [0.96, 4.59, 4.64], "Al12": [8.5, 2.49, 2.73], "Al13": [2.68, 0.62, 10.52], "Al29": [3.06, 9.4, 5.6], "Al32": [4.38, 8.56, 9.15], "Al36": [0.66, 9.07, 0.87], "Al38": [1.46, 9.08, 8.45], "Al44": [8.45, 5.31, 4.7], "O45": [8.33, 8.83, 7.13], "O51": [1.43, 4.17, 2.85], "O57": [7.1, 5.55, 3.55], "O58": [7.82, 7.52, 9.92], "O62": [8.5, 7.02, 4.9], "O65": [9.77, 4.7, 3.77], "O77": [9.55, 8.84, 1.16], "O84": [1.68, 7.8, 1.52], "O86": [1.6, 0.26, 5.55], "O90": [8.45, 0.73, 2.59], "O92": [9.64, 5.18, 8.45], "O96": [1.46, 7.31, 7.72], "O98": [9.86, 2.97, 1.78], "O105": [3.09, 9.53, 7.7], "O108": [1.74, 9.73, 10.13], "O109": [10.82, 10.26, 7.73], "Se110": [10.41, 7.72, 9.34]}}, {"charge": "0", "unpaired_electrons": 0, "lowest_of_the_charges_tried_at_fermi_levels": "above 2.05 eV and below 5.31 eV", "formation_energy_in_r2scan_ev": 5.58, "bonds_of_the_added_Se": "Al at 2.36, Al at 2.44, Al at 2.46, Al at 2.51, Al at 2.52 Å", "unpaired_electrons_tried_in_either_method": [0], "starts": {"HSE06": 1, "r²SCAN": 9}, "largest_force_ev_per_angstrom": 0.015, "relaxed_positions_of_atoms_that_moved_over_0.15_angstrom": {"Al4": [8.99, 7.11, 0.83], "Al5": [10.92, 10.21, 6.04], "Al20": [0.58, 5.71, 7.94], "Al29": [3.07, 9.39, 5.59], "Al38": [1.44, 8.93, 8.45], "O58": [7.75, 7.54, 9.89], "O86": [1.59, 0.26, 5.58], "O92": [9.66, 5.2, 8.43], "O96": [1.53, 7.29, 7.57], "O105": [3.11, 9.49, 7.7], "O108": [1.76, 9.66, 10.11], "O109": [10.81, 10.14, 7.73], "Se110": [10.44, 7.65, 9.5]}}, {"charge": "−1", "unpaired_electrons": 1, "carriers": "some trapped elsewhere in the film", "lowest_of_the_charges_tried_at_fermi_levels": "above 5.31 eV", "formation_energy_in_r2scan_ev": 9.99, "correction_included_in_hse06_ev": 0.09, "bonds_of_the_added_Se": "Al at 2.34, Al at 2.43, Al at 2.50, Al at 2.51, Al at 2.57 Å", "shortest_new_or_shortened_unbridged_contacts_between_the_films_cations": ["Al32–Al38 at 2.82 Å"], "atoms_with_most_spin": [{"atom": "Al32", "spin": 0.4, "from_the_added_atom_angstrom": 4.5, "bonds": "O at 1.83, O at 1.89, O at 1.90, O at 1.93, Al at 2.82 Å"}, {"atom": "Al38", "spin": 0.23, "from_the_added_atom_angstrom": 2.5, "bonds": "O at 1.78, O at 1.89, O at 1.93, O at 1.97, Se at 2.50, Al at 2.82 Å"}], "unpaired_electrons_tried_in_either_method": [1], "starts": {"HSE06": 3, "r²SCAN": 11}, "largest_force_ev_per_angstrom": 0.008, "relaxed_positions_of_atoms_that_moved_over_0.15_angstrom": {"Al13": [2.64, 0.7, 10.47], "Al20": [0.61, 5.75, 7.93], "Al29": [3.04, 9.48, 5.58], "Al32": [4.22, 8.47, 9.37], "Al38": [1.58, 8.97, 8.5], "O46": [2.6, 9.16, 3.74], "O48": [4.91, 7.86, 0.57], "O58": [7.76, 7.55, 9.9], "O61": [0.66, 0.13, 1.89], "O71": [4.34, 6.78, 8.65], "O72": [3.14, 7.65, 5.51], "O86": [1.49, 0.33, 5.41], "O92": [9.69, 5.21, 8.42], "O96": [1.56, 7.29, 7.55], "O100": [2.35, 1.77, 9.03], "O105": [2.96, 9.71, 7.44], "O108": [1.53, 10.0, 10.18], "O109": [10.84, 10.1, 7.75], "Se110": [10.49, 7.69, 9.5]}}]}